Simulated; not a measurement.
{"material": "amorphous Hf₀.₅Zr₀.₅O₁.₇₁N₀.₁₉ on Si", "family": "amorphous insulators on silicon, germanium and other cubic channels", "design": {"channel": "Si", "host": "Hf", "guest": "Zr", "share": 0.5, "nitrogen": 0.1}, "what": "one periodic stack of amorphous Hf₀.₅Zr₀.₅O₁.₇₁N₀.₁₉ and Si(001), with two interfaces", "formula": "Hf19Zr19N8O80Si88", "method": "A stack is periodic, with two abrupt interfaces on Si(001), and has no native oxide, interlayer, hydrogen or fixed charge. The insulator has just enough extra anions to take the electrons of the faces' cut bonds. The insulator was melted and quenched between the faces by the learned potential PET-MAD, with every mass set to 25 u, under restraints that keep the channel whole, its back bonds free of anions, the anions apart and the film unpolarised. Then r²SCAN relaxed it for up to about eight steps at one k-point, with the channel's inner planes held, and lined up the two sides by the potentials at their atoms. The insulator's edges are medians over 6 cells of the glass alone, which PET-MAD quenched and r²SCAN relaxed. They are from PBE0 with 1/ε∞ of exact exchange, in one snapshot of PET-MAD's zero-point and 300 K vibrations. The channel's edges are HSE06's at r²SCAN's lattice, with the valence edge raised as spin–orbit coupling raises r²SCAN's. The code is our DFT code, but for the channel's lattice and spin–orbit shift and the glass's ε∞, which are VASP's.", "check_against_measurements": {"summary": "This method failed its check, against internal photoemission from one group on 12 channels and photoemission from seven groups on silicon. Between channels, a change in the insulator's conduction edge over the channel's valence edge was 0.68 eV off (root mean square), where 0.5 was allowed and predicting no change gives 0.70. A change of insulator was 0.69 eV off for electrons, against 0.64, and 0.87 for holes, against 0.92. Without silica, both were about twice as far off as predicting no change. Against internal photoemission, the conduction edges of insulators other than silica lay 0.5 eV too low on silicon, on average, and 0.5 eV too high on germanium. Barriers for holes were 0.7 eV too high on average, and Al₂O₃'s and HfO₂'s on silicon 0.9 to 2.3 eV too high. Nine of the alloy channels weren't compared, SiGe among them. The channel's gap, which the barrier for electrons subtracts, is unchecked, as are the density, the permittivity and the bonds.", "properties": {}}, "caveats": ["The potential feels no long-range field, and it sets where the ions near the interface end up, and so the interface's dipole. Melting eight pairs again in r²SCAN moved their mean barriers by up to 0.7 eV, and the standard errors leave that out.", "A stack has a gap if r²SCAN gives it over 0.3 eV at its one k-point. The others are averaged in, and the mean is unsound if they are the majority.", "By our own rule, a cell is partly crystallised if its cations' strongest Bragg peak is over half a perfect crystal's. Glassy ones have 0.15 to 0.4 of it, and some lie between.", "The hybrid's gaps of these glasses can miss those of real films by about 2 eV either way. Silica's is 9.9 eV against a measured 8.9 (Afanas'ev and Stesmans, 2000)."], "against_photoemission": "This very pair wasn't compared. In the check's Al₂Hf₂O₇ on Si, the insulator's conduction edge over the channel's valence edge is 0.76 eV below one group's measured value, and the barrier for holes is 1.77 eV above one group's measured value. In the check's HfO₂ on Si, the insulator's conduction edge over the channel's valence edge is 0.65 eV below the median of 3 series of measurements (whose values span 0.1 eV), and the barrier for holes is 1.12 eV above the median of 6 series of measurements (whose values span 0.6 eV). In the check's Hf₀.₇Si₀.₃O₂ on Si, the insulator's conduction edge over the channel's valence edge is 0.37 eV below the median of 2 series of measurements (whose values span 0.5 eV), and the barrier for holes is 1.20 eV above the median of 2 series of measurements (whose values span 0.6 eV). In the check's Hf₀.₉Si₀.₁O₂ on Si, the insulator's conduction edge over the channel's valence edge is 0.25 eV below one group's measured value, and the barrier for holes is 0.63 eV above one group's measured value. In the check's ZrO₂ on Si, the insulator's conduction edge over the channel's valence edge is 0.57 eV below the median of 3 series of measurements (whose values span 1.0 eV), and the barrier for holes is 0.30 eV above the median of 3 series of measurements (whose values span 0.6 eV). Nitrogen moves the valence edge, and this design may miss by another amount.", "this_stack": {"electron_barrier_ev": 1.172, "hole_barrier_ev": 2.589, "r2scan_gap_at_one_k_point_ev": 1.148}, "mean_of_all_stacks": {"electron_barrier_ev": 0.899, "hole_barrier_ev": 2.864, "percent_with_a_gap": 100.0}, "partly_crystallised": false, "strongest_bragg_peak_of_the_cations": 0.247, "mean_atom_of_the_channel_faces": {"bonds_to_insulator_anions": 2.0, "bonds_to_insulator_cations": 0.0, "bonds_along_the_face": 0.0, "share_with_under_four_bonds": 0.0}, "largest_force_left_ev_angstrom": 0.061, "quench_ps": 14.1, "structure_from_learned_potential": {"lattice_angstrom": [[10.88, 0.0, 0.0], [0.0, 10.88, 0.0], [0.0, 0.0, 29.944]], "sites_fractional": [["Si", 0.9644, 0.9607, 0.4513], ["Si", 0.2722, 0.2688, 0.4586], ["Si", 0.0229, 0.5143, 0.4588], ["Si", 0.2339, 0.7172, 0.4589], ["Si", 0.5291, 0.0261, 0.4566], ["Si", 0.7271, 0.2429, 0.4588], ["Si", 0.4749, 0.4832, 0.4562], ["Si", 0.7674, 0.7516, 0.4502], ["Si", 0.126, 0.3702, 0.4125], ["Si", 0.3779, 0.1254, 0.4119], ["Si", 0.1278, 0.8669, 0.4121], ["Si", 0.3706, 0.6215, 0.4089], ["Si", 0.6214, 0.376, 0.4106], ["Si", 0.8664, 0.1239, 0.412], ["Si", 0.6264, 0.8752, 0.4104], ["Si", 0.8841, 0.6171, 0.4075], ["Si", 0.9973, 0.2477, 0.3663], ["Si", 0.25, 0.999, 0.3663], ["Si", 0.0044, 0.7482, 0.3632], ["Si", 0.2468, 0.4953, 0.3638], ["Si", 0.498, 0.2504, 0.3641], ["Si", 0.7479, 0.0004, 0.3635], ["Si", 0.4982, 0.7508, 0.365], ["Si", 0.7492, 0.498, 0.3643], ["Si", 0.125, 0.125, 0.3179], ["Si", 0.375, 0.375, 0.3179], ["Si", 0.125, 0.625, 0.3179], ["Si", 0.375, 0.875, 0.3179], ["Si", 0.625, 0.125, 0.3179], ["Si", 0.875, 0.375, 0.3179], ["Si", 0.625, 0.625, 0.3179], ["Si", 0.875, 0.875, 0.3179], ["Si", 0.0, 0.0, 0.2725], ["Si", 0.25, 0.25, 0.2725], ["Si", 0.0, 0.5, 0.2725], ["Si", 0.25, 0.75, 0.2725], ["Si", 0.5, 0.0, 0.2725], ["Si", 0.75, 0.25, 0.2725], ["Si", 0.5, 0.5, 0.2725], ["Si", 0.75, 0.75, 0.2725], ["Si", 0.125, 0.375, 0.2271], ["Si", 0.375, 0.125, 0.2271], ["Si", 0.125, 0.875, 0.2271], ["Si", 0.375, 0.625, 0.2271], ["Si", 0.625, 0.375, 0.2271], ["Si", 0.875, 0.125, 0.2271], ["Si", 0.625, 0.875, 0.2271], ["Si", 0.875, 0.625, 0.2271], ["Si", 0.0, 0.25, 0.1817], ["Si", 0.25, 0.0, 0.1817], ["Si", 0.0, 0.75, 0.1817], ["Si", 0.25, 0.5, 0.1817], ["Si", 0.5, 0.25, 0.1817], ["Si", 0.75, 0.0, 0.1817], ["Si", 0.5, 0.75, 0.1817], ["Si", 0.75, 0.5, 0.1817], ["Si", 0.125, 0.125, 0.1362], ["Si", 0.375, 0.375, 0.1362], ["Si", 0.125, 0.625, 0.1362], ["Si", 0.375, 0.875, 0.1362], ["Si", 0.625, 0.125, 0.1362], ["Si", 0.875, 0.375, 0.1362], ["Si", 0.625, 0.625, 0.1362], ["Si", 0.875, 0.875, 0.1362], ["Si", 0.9988, 0.0022, 0.0899], ["Si", 0.2524, 0.2485, 0.089], ["Si", 0.0032, 0.4974, 0.0907], ["Si", 0.2439, 0.7566, 0.092], ["Si", 0.508, 0.9922, 0.0913], ["Si", 0.7502, 0.2526, 0.0917], ["Si", 0.5023, 0.4983, 0.0913], ["Si", 0.7504, 0.7518, 0.0892], ["Si", 0.1251, 0.3731, 0.0423], ["Si", 0.3847, 0.1168, 0.0477], ["Si", 0.1223, 0.8812, 0.0433], ["Si", 0.3789, 0.6338, 0.0513], ["Si", 0.6317, 0.3803, 0.0451], ["Si", 0.8711, 0.1271, 0.0459], ["Si", 0.6306, 0.8743, 0.0403], ["Si", 0.882, 0.6287, 0.046], ["Si", 0.9672, 0.2715, 0.0], ["Si", 0.2777, 0.9785, 0.0012], ["Si", 0.0174, 0.7358, 0.9979], ["Si", 0.2359, 0.5343, 0.008], ["Si", 0.5333, 0.2222, 0.006], ["Si", 0.7417, 0.0214, 0.9954], ["Si", 0.4779, 0.7643, 0.9995], ["Si", 0.7727, 0.4952, 0.9997], ["O", 0.6223, 0.8684, 0.6832], ["Zr", 0.5977, 0.2463, 0.6016], ["O", 0.9593, 0.755, 0.9474], ["N", 0.7373, 0.6016, 0.8605], ["O", 0.3152, 0.3946, 0.8036], ["Zr", 0.9492, 0.8709, 0.7388], ["O", 0.5517, 0.4557, 0.7999], ["Hf", 0.5998, 0.5102, 0.7273], ["N", 0.0064, 0.6958, 0.7481], ["O", 0.5621, 0.9123, 0.8041], ["Hf", 0.2723, 0.2325, 0.5734], ["O", 0.3842, 0.9669, 0.893], ["O", 0.99, 0.218, 0.9506], ["N", 0.0952, 0.2429, 0.8449], ["Hf", 0.3695, 0.5989, 0.5541], ["Hf", 0.0453, 0.3772, 0.6614], ["Zr", 0.7534, 0.409, 0.8256], ["N", 0.6974, 0.4116, 0.5893], ["O", 0.3132, 0.7234, 0.5045], ["Hf", 0.5483, 0.1764, 0.7068], ["O", 0.2153, 0.277, 0.9228], ["N", 0.8814, 0.3471, 0.7806], ["O", 0.0657, 0.8064, 0.5688], ["Zr", 0.3579, 0.4382, 0.6482], ["O", 0.0747, 0.8992, 0.7903], ["O", 0.3696, 0.3814, 0.4676], ["Hf", 0.5933, 0.5922, 0.9041], ["O", 0.9128, 0.9673, 0.6004], ["Hf", 0.5388, 0.7412, 0.6347], ["O", 0.1491, 0.1669, 0.7613], ["Zr", 0.4155, 0.9548, 0.563], ["O", 0.5166, 0.6929, 0.954], ["O", 0.7272, 0.7513, 0.6164], ["O", 0.3361, 0.881, 0.7699], ["Hf", 0.705, 0.502, 0.5241], ["O", 0.1987, 0.5611, 0.569], ["O", 0.4534, 0.5744, 0.6159], ["O", 0.4674, 0.967, 0.5013], ["O", 0.0778, 0.9953, 0.8818], ["O", 0.7073, 0.6577, 0.4855], ["O", 0.4451, 0.1484, 0.5759], ["O", 0.9418, 0.2386, 0.6811], ["O", 0.8705, 0.8919, 0.6781], ["O", 0.1178, 0.8361, 0.683], ["O", 0.1114, 0.6338, 0.4752], ["O", 0.4378, 0.1912, 0.7684], ["Zr", 0.3008, 0.0636, 0.76], ["Zr", 0.0962, 0.7076, 0.8093], ["Hf", 0.2451, 0.0978, 0.8943], ["O", 0.5469, 0.4243, 0.8888], ["O", 0.8693, 0.4075, 0.8798], ["O", 0.0334, 0.1921, 0.5684], ["Zr", 0.3933, 0.5687, 0.8096], ["O", 0.2644, 0.0391, 0.8258], ["Hf", 0.9965, 0.8208, 0.6331], ["O", 0.8751, 0.389, 0.989], ["O", 0.5662, 0.9309, 0.6017], ["O", 0.0272, 0.0171, 0.4957], ["O", 0.7886, 0.85, 0.7739], ["O", 0.4628, 0.2933, 0.9668], ["O", 0.4114, 0.7709, 0.581], ["O", 0.8841, 0.49, 0.6844], ["Hf", 0.7942, 0.5602, 0.6258], ["Zr", 0.6802, 0.7275, 0.8125], ["O", 0.0855, 0.4129, 0.7281], ["O", 0.6587, 0.1228, 0.656], ["Zr", 0.0285, 0.6124, 0.5578], ["O", 0.8127, 0.9744, 0.9507], ["O", 0.8327, 0.5967, 0.5582], ["O", 0.6466, 0.5911, 0.6707], ["O", 0.9695, 0.7404, 0.8615], ["Hf", 0.4936, 0.8507, 0.7295], ["O", 0.428, 0.0298, 0.7087], ["Zr", 0.2142, 0.6285, 0.9125], ["O", 0.5067, 0.6987, 0.8518], ["Zr", 0.3911, 0.8742, 0.8399], ["O", 0.9889, 0.4714, 0.5096], ["N", 0.397, 0.7533, 0.6851], ["O", 0.9071, 0.0674, 0.7659], ["O", 0.2471, 0.7452, 0.8557], ["N", 0.0736, 0.5215, 0.9073], ["O", 0.3753, 0.3848, 0.5781], ["Hf", 0.8315, 0.2251, 0.7332], ["O", 0.3043, 0.5095, 0.9596], ["O", 0.3349, 0.5292, 0.8764], ["O", 0.2373, 0.0283, 0.5753], ["O", 0.2047, 0.5427, 0.6668], ["O", 0.7548, 0.162, 0.5808], ["O", 0.8658, 0.8558, 0.4701], ["Zr", 0.3748, 0.3663, 0.9174], ["O", 0.3682, 0.8625, 0.9869], ["Hf", 0.487, 0.2867, 0.8215], ["Zr", 0.7363, 0.0136, 0.806], ["O", 0.7474, 0.867, 0.8595], ["O", 0.5113, 0.5251, 0.5096], ["O", 0.2352, 0.2271, 0.5088], ["O", 0.663, 0.2372, 0.8277], ["O", 0.5379, 0.6805, 0.7647], ["O", 0.7458, 0.5611, 0.9501], ["O", 0.8745, 0.0595, 0.85], ["O", 0.3957, 0.2198, 0.8729], ["Zr", 0.2317, 0.6911, 0.7039], ["O", 0.7571, 0.5668, 0.7725], ["O", 0.1442, 0.6483, 0.9864], ["O", 0.2608, 0.6433, 0.7718], ["O", 0.6828, 0.1013, 0.7474], ["N", 0.7739, 0.3333, 0.5025], ["O", 0.428, 0.4786, 0.7116], ["Zr", 0.9024, 0.9149, 0.8952], ["O", 0.2265, 0.0452, 0.9577], ["O", 0.6345, 0.1253, 0.9848], ["O", 0.4836, 0.2879, 0.6566], ["O", 0.9567, 0.4211, 0.6026], ["O", 0.9712, 0.6461, 0.6251], ["O", 0.6279, 0.1323, 0.4737], ["Hf", 0.0552, 0.0117, 0.5584], ["Zr", 0.7324, 0.9537, 0.6318], ["Hf", 0.8722, 0.2917, 0.562], ["O", 0.6647, 0.3311, 0.7231], ["Hf", 0.0454, 0.0748, 0.8178], ["O", 0.0578, 0.5185, 0.8089], ["Zr", 0.0372, 0.3305, 0.9001], ["Hf", 0.138, 0.3515, 0.7899], ["O", 0.2079, 0.3053, 0.6354], ["Zr", 0.898, 0.5969, 0.9003], ["Hf", 0.9327, 0.5206, 0.748]]}, "structure_after_r2scan": {"lattice_angstrom": [[10.88, 0.0, 0.0], [0.0, 10.88, 0.0], [0.0, 0.0, 29.944]], "sites_fractional": [["Si", 0.966, 0.9594, 0.4497], ["Si", 0.2698, 0.274, 0.4589], ["Si", 0.0131, 0.5296, 0.4527], ["Si", 0.2355, 0.7205, 0.4547], ["Si", 0.5256, 0.0263, 0.4542], ["Si", 0.731, 0.2348, 0.4584], ["Si", 0.4778, 0.4832, 0.4561], ["Si", 0.7672, 0.7524, 0.447], ["Si", 0.1205, 0.3727, 0.4135], ["Si", 0.375, 0.1299, 0.412], ["Si", 0.1293, 0.8705, 0.4103], ["Si", 0.3749, 0.6209, 0.408], ["Si", 0.6262, 0.3757, 0.4117], ["Si", 0.8685, 0.1217, 0.4112], ["Si", 0.6233, 0.8757, 0.4097], ["Si", 0.8817, 0.6258, 0.4019], ["Si", 0.9977, 0.2474, 0.3658], ["Si", 0.2515, 0.002, 0.3653], ["Si", 0.0077, 0.7532, 0.3608], ["Si", 0.2464, 0.4948, 0.364], ["Si", 0.4992, 0.2522, 0.3644], ["Si", 0.7477, 0.9994, 0.3631], ["Si", 0.4989, 0.7507, 0.3639], ["Si", 0.7483, 0.4976, 0.363], ["Si", 0.125, 0.125, 0.3179], ["Si", 0.375, 0.375, 0.3179], ["Si", 0.125, 0.625, 0.3179], ["Si", 0.375, 0.875, 0.3179], ["Si", 0.625, 0.125, 0.3179], ["Si", 0.875, 0.375, 0.3179], ["Si", 0.625, 0.625, 0.3179], ["Si", 0.875, 0.875, 0.3179], ["Si", 0.0, 0.0, 0.2725], ["Si", 0.25, 0.25, 0.2725], ["Si", 0.0, 0.5, 0.2725], ["Si", 0.25, 0.75, 0.2725], ["Si", 0.5, 0.0, 0.2725], ["Si", 0.75, 0.25, 0.2725], ["Si", 0.5, 0.5, 0.2725], ["Si", 0.75, 0.75, 0.2725], ["Si", 0.125, 0.375, 0.2271], ["Si", 0.375, 0.125, 0.2271], ["Si", 0.125, 0.875, 0.2271], ["Si", 0.375, 0.625, 0.2271], ["Si", 0.625, 0.375, 0.2271], ["Si", 0.875, 0.125, 0.2271], ["Si", 0.625, 0.875, 0.2271], ["Si", 0.875, 0.625, 0.2271], ["Si", 0.0, 0.25, 0.1817], ["Si", 0.25, 0.0, 0.1817], ["Si", 0.0, 0.75, 0.1817], ["Si", 0.25, 0.5, 0.1817], ["Si", 0.5, 0.25, 0.1817], ["Si", 0.75, 0.0, 0.1817], ["Si", 0.5, 0.75, 0.1817], ["Si", 0.75, 0.5, 0.1817], ["Si", 0.125, 0.125, 0.1362], ["Si", 0.375, 0.375, 0.1362], ["Si", 0.125, 0.625, 0.1362], ["Si", 0.375, 0.875, 0.1362], ["Si", 0.625, 0.125, 0.1362], ["Si", 0.875, 0.375, 0.1362], ["Si", 0.625, 0.625, 0.1362], ["Si", 0.875, 0.875, 0.1362], ["Si", 0.9977, 0.0029, 0.0899], ["Si", 0.2508, 0.2496, 0.0888], ["Si", 0.0012, 0.4982, 0.0903], ["Si", 0.2431, 0.7561, 0.0916], ["Si", 0.5058, 0.9932, 0.0911], ["Si", 0.7485, 0.2536, 0.0913], ["Si", 0.5013, 0.4989, 0.0908], ["Si", 0.7493, 0.7519, 0.0889], ["Si", 0.1209, 0.3725, 0.0414], ["Si", 0.3807, 0.1168, 0.0473], ["Si", 0.1191, 0.8802, 0.0427], ["Si", 0.376, 0.6322, 0.0501], ["Si", 0.6284, 0.3794, 0.0436], ["Si", 0.8675, 0.1256, 0.0456], ["Si", 0.6269, 0.8731, 0.0399], ["Si", 0.8777, 0.6267, 0.0449], ["Si", 0.9621, 0.2699, 0.9996], ["Si", 0.2748, 0.9773, 0.0009], ["Si", 0.0122, 0.7348, 0.9971], ["Si", 0.23, 0.5355, 0.0071], ["Si", 0.5292, 0.22, 0.0053], ["Si", 0.7356, 0.0209, 0.9954], ["Si", 0.4736, 0.7639, 0.9988], ["Si", 0.7705, 0.4927, 0.998], ["O", 0.5998, 0.8667, 0.6799], ["Zr", 0.5644, 0.254, 0.6028], ["O", 0.9534, 0.7541, 0.9463], ["N", 0.7276, 0.6025, 0.8586], ["O", 0.2934, 0.404, 0.8012], ["Zr", 0.9393, 0.8832, 0.7333], ["O", 0.5288, 0.4673, 0.7981], ["Hf", 0.5823, 0.5161, 0.7261], ["N", 0.9886, 0.7018, 0.7451], ["O", 0.5534, 0.9116, 0.8022], ["Hf", 0.2615, 0.2164, 0.5742], ["O", 0.3756, 0.9678, 0.8914], ["O", 0.9837, 0.2098, 0.9507], ["N", 0.0775, 0.2464, 0.8441], ["Hf", 0.3633, 0.6066, 0.549], ["Hf", 0.0322, 0.3796, 0.6592], ["Zr", 0.7444, 0.4121, 0.8245], ["N", 0.6899, 0.4001, 0.5871], ["O", 0.3097, 0.7353, 0.5018], ["Hf", 0.5321, 0.1817, 0.7103], ["O", 0.2041, 0.276, 0.922], ["N", 0.8753, 0.3493, 0.779], ["O", 0.0372, 0.7934, 0.5677], ["Zr", 0.3447, 0.4388, 0.6459], ["O", 0.0678, 0.9071, 0.7852], ["O", 0.3693, 0.3846, 0.4681], ["Hf", 0.5829, 0.5931, 0.9024], ["O", 0.8844, 0.9595, 0.5939], ["Hf", 0.5193, 0.7395, 0.6354], ["O", 0.1335, 0.1734, 0.761], ["Zr", 0.4061, 0.9458, 0.5594], ["O", 0.5112, 0.6928, 0.9528], ["O", 0.76, 0.7465, 0.6254], ["O", 0.3261, 0.8856, 0.7706], ["Hf", 0.7213, 0.497, 0.5194], ["O", 0.197, 0.5487, 0.5607], ["O", 0.4394, 0.5693, 0.6113], ["O", 0.4618, 0.9655, 0.4984], ["O", 0.0671, 0.996, 0.8807], ["O", 0.7121, 0.6523, 0.4814], ["O", 0.4315, 0.1253, 0.5795], ["O", 0.9289, 0.2407, 0.6798], ["O", 0.8487, 0.9265, 0.6771], ["O", 0.0764, 0.8293, 0.6779], ["O", 0.1179, 0.6314, 0.4693], ["O", 0.4204, 0.1983, 0.7697], ["Zr", 0.2846, 0.0685, 0.7607], ["Zr", 0.0819, 0.7164, 0.8053], ["Hf", 0.2357, 0.0967, 0.8943], ["O", 0.5351, 0.4248, 0.888], ["O", 0.8603, 0.4087, 0.8777], ["O", 0.0121, 0.1736, 0.5694], ["Zr", 0.3683, 0.5765, 0.808], ["O", 0.2501, 0.0422, 0.8258], ["Hf", 0.9375, 0.8056, 0.6294], ["O", 0.8743, 0.3889, 0.9847], ["O", 0.565, 0.9053, 0.5962], ["O", 0.0296, 0.0104, 0.4949], ["O", 0.7796, 0.8508, 0.7713], ["O", 0.4547, 0.2868, 0.9657], ["O", 0.3906, 0.7683, 0.5816], ["O", 0.8691, 0.4866, 0.6834], ["Hf", 0.7839, 0.5484, 0.6253], ["Zr", 0.6688, 0.7284, 0.8103], ["O", 0.0728, 0.4186, 0.7258], ["O", 0.6338, 0.1288, 0.658], ["Zr", 0.0195, 0.6053, 0.5579], ["O", 0.8037, 0.9723, 0.9501], ["O", 0.8175, 0.5994, 0.5604], ["O", 0.6275, 0.5885, 0.6669], ["O", 0.9628, 0.743, 0.8603], ["Hf", 0.4744, 0.8534, 0.7273], ["O", 0.4127, 0.0344, 0.7098], ["Zr", 0.2046, 0.6267, 0.9106], ["O", 0.4969, 0.7003, 0.8503], ["Zr", 0.3846, 0.8743, 0.8386], ["O", 0.9468, 0.5083, 0.5012], ["N", 0.3756, 0.7571, 0.6815], ["O", 0.8947, 0.0711, 0.7646], ["O", 0.2439, 0.7362, 0.8501], ["N", 0.064, 0.5201, 0.9056], ["O", 0.3902, 0.3512, 0.5816], ["Hf", 0.8182, 0.2288, 0.7322], ["O", 0.2961, 0.5095, 0.9582], ["O", 0.3246, 0.5257, 0.8751], ["O", 0.2248, 0.0189, 0.5721], ["O", 0.1894, 0.5421, 0.6629], ["O", 0.7179, 0.1421, 0.5831], ["O", 0.866, 0.855, 0.4673], ["Zr", 0.365, 0.3647, 0.9182], ["O", 0.3665, 0.8639, 0.9854], ["Hf", 0.4716, 0.2992, 0.8216], ["Zr", 0.7273, 0.009, 0.8038], ["O", 0.7386, 0.8643, 0.8576], ["O", 0.5152, 0.5276, 0.5087], ["O", 0.2326, 0.2316, 0.5094], ["O", 0.647, 0.251, 0.8254], ["O", 0.5251, 0.6856, 0.7609], ["O", 0.7391, 0.5593, 0.9486], ["O", 0.8623, 0.0576, 0.8488], ["O", 0.3815, 0.2231, 0.8715], ["Zr", 0.2025, 0.6935, 0.6987], ["O", 0.7437, 0.568, 0.7705], ["O", 0.1391, 0.6487, 0.9847], ["O", 0.2412, 0.6504, 0.7658], ["O", 0.6694, 0.1056, 0.7481], ["N", 0.7819, 0.3139, 0.504], ["O", 0.4133, 0.4831, 0.7085], ["Zr", 0.8917, 0.9143, 0.8947], ["O", 0.2208, 0.0417, 0.9571], ["O", 0.6298, 0.1245, 0.9831], ["O", 0.4636, 0.2897, 0.6604], ["O", 0.9409, 0.4066, 0.5999], ["O", 0.9729, 0.624, 0.6238], ["O", 0.6264, 0.1288, 0.4718], ["Hf", 0.0416, 0.996, 0.5581], ["Zr", 0.7127, 0.977, 0.6288], ["Hf", 0.8456, 0.2665, 0.5667], ["O", 0.6511, 0.337, 0.7237], ["Hf", 0.0325, 0.0776, 0.8176], ["O", 0.0413, 0.5278, 0.8061], ["Zr", 0.0247, 0.3279, 0.9012], ["Hf", 0.1161, 0.3562, 0.7888], ["O", 0.1934, 0.3059, 0.6319], ["Zr", 0.8894, 0.5979, 0.8989], ["Hf", 0.9197, 0.5259, 0.7463]]}, "definitions": "The barrier for holes is the channel's valence edge less the insulator's, and that for electrons is the insulator's conduction edge less the channel's. By our own rule, the glass's valence edge passes over one filled level for every 20 anions, which in oxides usually puts it 0.2 to 0.7 eV under the highest, and with nitrogen can put it further. Its conduction edge passes over up to as many empty levels that are spread over fewer than ten atoms.", "run_times": ["r²SCAN and HSE06 on the channel's crystal in our DFT code (8 atoms): 26 s on 16 vCPUs (Intel Xeon).", "melt, quench and vibrations of the glass with PET-MAD, 6 runs (99 atoms): 913 to 2,389 s each on 4 vCPUs (AMD EPYC, Intel Xeon).", "r²SCAN relaxation of the glass in our DFT code, 6 runs (99 atoms): 178 to 610 s each on 16 vCPUs (Intel Xeon).", "levels of the glass in our DFT code, once with HSE06 and twice with dielectric-dependent PBE0, 6 runs (99 atoms): 324 to 1,142 s each on 16 vCPUs (AMD EPYC, Intel Xeon).", "melt and quench of the insulator on the channel with PET-MAD, 10 runs (214 atoms): 568 to 1,308 s each on 16 vCPUs (AMD EPYC, Intel Xeon).", "r²SCAN relaxation of the stack in our DFT code, 10 runs (214 atoms): 130 to 380 s each on 16 vCPUs (AMD EPYC, Intel Xeon)."]}